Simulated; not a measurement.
{"formula": "RbHg2InTe4", "space_group": "I222", "property": "relaxed structure and formation energy", "method": {"name": "r²SCAN+rVV10", "program": "dft"}, "notes": ["A learned potential took the relaxation's first steps, and DFT finished it. No distortion of lower symmetry was looked for, except any that an order of spins or orbitals brings, so the crystal may be unstable against one.", "The values with spin–orbit coupling rest on a further run, with no atom moved. All the others leave it out.", "The hull is built from a list of measured and predicted phases of these elements, in the same method. Most of those were relaxed by a learned potential and then loosely by DFT, which in a few left the potential's cell as it was.", "Our list of phases has no other structure of this formula, so none was compared.", "The gap in r²SCAN+rVV10 is typically 20 to 30% too narrow, by our tests.", "With spin–orbit coupling a gap in r²SCAN+rVV10 is usually too narrow, so it needn't be nearer the real one than the gap without."], "structure": {"cell": {"a": 7.387, "b": 8.842, "c": 9.214}, "sites": [["Rb", "2a", 0, 0, 0], ["Hg", "4j", 0, 0.5, 0.1746], ["In", "2c", 0, 0, 0.5], ["Te", "8k", 0.2191, 0.1884, 0.3287]], "relaxed_in": "r²SCAN+rVV10", "before_relaxation": {"source": "a calculated one from the Alexandria database", "space_group": "I222", "cell": {"a": 7.433, "b": 9.097, "c": 9.65}, "sites": [["Rb", "2a", 0, 0, 0], ["Hg", "4j", 0, 0.5, 0.1753], ["In", "2c", 0, 0, 0.5], ["Te", "8k", 0.2167, 0.1844, 0.3303]]}}, "values": {"formation_energy_eV_per_atom": -0.504, "energy_above_hull_meV_per_atom": 24, "cohesive_energy_eV_per_atom": 2.38, "band_gap_eV": 1.46, "gap_is_direct": false, "least_direct_gap_eV": 1.55, "density_g_per_cm3": 6.14, "volume_Å3_per_atom": 37.61, "magnetic_order": "none", "formation_energy_with_spin_orbit_eV_per_atom": -0.507, "band_gap_with_spin_orbit_eV": 1.35, "least_direct_gap_with_spin_orbit_eV": 1.35, "dimensions_of_bonding": 3, "is_polar": false, "nearest_neighbours_Å": {"Hg–Te": 2.66, "In–Te": 2.81, "Rb–Te": 3.79}, "neighbours": {"Rb": "8 Te (4 at 3.79 and 4 at 3.82 Å)", "Hg": "4 Te (2 at 2.66 and 2 at 3.50 Å, the nearest two 179° apart) and 1 Hg at 3.22 Å [HgTe₄, with angles of 83, 98, 132 and 179°; 2 more Te at 4.15 Å]", "In": "4 Te at 2.81 Å [InTe₄ tetrahedron]", "Te": "2 Hg at 2.66 and 3.50 Å, 1 In at 2.81 Å and 2 Rb at 3.79 and 3.82 Å"}, "lowest_mixture_of_other_formulas": [{"formula": "HgTe", "space_group": "F-43m", "share_of_atoms": 0.5, "formation_energy_eV_per_atom": -0.161, "structure_is_from": "the Materials Project"}, {"formula": "RbInTe2", "space_group": "I4/mcm", "share_of_atoms": 0.5, "formation_energy_eV_per_atom": -0.895, "structure_is_from": "the Materials Project"}], "energy_above_that_mixture_meV_per_atom": 24}, "notes_on_the_results": {"notes": ["Through its 4 Te, Hg shares corners with 4 Hg (Hg–Te–Hg 148°) and 4 In. Through its 4 Te, In shares corners with 8 Hg. That count leaves out Rb.", "The formation energy is relative to bcc Rb, solid Hg, fcc In and trigonal Te.", "No moments survive from a start with parallel spins.", "The band gap is indirect, from the zone-boundary point k = (0, 0, 1) to Γ. The least direct gap lies at Γ. Here k is in the reciprocal axes of the conventional cell."], "on_the_method": {"known_error": "On compounds with a large volume per atom in our tests, it missed measured formation enthalpies by 0.06 eV per atom and volumes by 1.7% on average. Its competing phases and elements may have used any of our builds. Put on one zero, their energies agreed within 0.13 meV per atom in nine of ten, but about one magnetic run in fifty ended in another state."}}, "run_times": {"relaxation_and_ground_state": ["The learned potential PET-MAD, first guess at the structure, which DFT may not use (8 atoms): 14 s on 4 vCPUs (Intel Xeon).", "r²SCAN+rVV10 single point, 2 runs (8 atoms, 3×3×3 k-mesh): 13 s and 33 s (spin-polarised) on 4 vCPUs (Intel Xeon).", "r²SCAN+rVV10 relaxation (8 atoms, 3×3×3 k-mesh, 7 steps): 46 s on 4 vCPUs (Intel Xeon).", "r²SCAN+rVV10 relaxation (8 atoms, 5×5×5 k-mesh, 5 steps): 21 s on 16 vCPUs (Intel Xeon).", "r²SCAN+rVV10 single point with band energies, 2 runs (8 atoms, 3×3×3 k-mesh): 14 s (bands at 8 k-points) and 34 s (bands at 55 k-points) on 4 vCPUs (Intel Xeon).", "r²SCAN+rVV10+SOC single point with band energies, 2 runs (8 atoms, 3×3×3 k-mesh): 16 s (with a search for the band edges over many further k-points) and 17 s (bands at 9 k-points) on 16 vCPUs (Intel Xeon).", "Together these used 25 vCPU-minutes."]}}